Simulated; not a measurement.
{"material": "amorphous SiO₂/largely crystalline HfO₂ with an oxide layer of 50% Al and 50% Ga", "family": "dipole layers between amorphous silica and largely crystalline hafnia", "design": {"dopant": "Ga", "codopant": "Al", "share": 50}, "added_cations_1e14_per_cm2": {"Al": 3.63, "Ga": 3.63}, "method": "Learned potentials made this structure. NEP89 quenched the two films, and PET-MAD relaxed them, and then, with every mass set to 25 u, melted the middle of the stack at 5000 K, held it at 3200 K for 4.5 ps, cooled it to 1400 K in 9 ps and then to 100 K, and relaxed it. r²SCAN at 500 eV (PAW, Γ point, dipole correction) then relaxed it for up to 12 steps, towards 0.12 eV/Å. Atoms tagged 0 stayed where the potentials put them, and those tagged 2 moved as one body. The undoped stacks' and crystalline oxides' values were calculated beforehand in the DFT code, with the same PAW files. A threshold shift is the vacuum step of a blank, which is the same stack with a layer of HfO₂, less this stack's.", "check_against_measurements": "This method missed its check: for six elements, differences between mean shifts were 0.32 V off, where 0.25 was allowed and predicting no change gives 0.44. That supports a large change's direction, and not its size. The other quantities are unchecked. Measured with Al alone, in other stacks: +40 mV for each 10¹⁴/cm² (Suarez-Segovia et al., IEEE Electron Device Letters), and +0.12 V for 0.56 nm of its oxide (Zheng et al., IEEE Transactions on Electron Devices, 2022). No measured shift was compared for Ga.", "limits": "There is no silicon channel, gate metal or fixed charge, and the layer was put at the interface by hand. The potentials have no explicit long-range electrostatics. PET-MAD's energies favour large dipoles more than r²SCAN's do, so it probably exaggerates differences between layers. The slab's free faces can set its gap. The melt's height is fixed by an assumed volume for each oxide, which the added thickness mostly repeats.", "note": "This is one small glass. Its step scatters from glass to glass by 0.6 to 1.2 V, depending on the layer, so only the mean of many is a prediction. A state's shares are as the DFT code divides it among the atoms, and another division would give other shares.", "zero_of_the_shifts": "The blank only adds HfO₂ to HfO₂, which should shift nothing, yet its vacuum step lies 0.26 ± 0.05 V from that of the stack with no layer, for an unknown cause. So the zero of these shifts is unsure by about that much, and those from the blank were mostly more negative than the measured ones.", "threshold_shift_of_all_cells_V": {"mean": 0.173, "standard_error": 0.076, "cells": 128, "mean_from_the_stack_with_no_layer": 0.437}, "r2SCAN": {"vacuum_step_hafnia_less_silica_eV": 0.025, "slab_gap_eV": 3.329, "highest_filled_state_shares": {"O": 0.94, "Si": 0.0, "Hf": 0.05, "Al": 0.0, "Ga": 0.0}, "lowest_empty_state_shares": {"O": 0.58, "Si": 0.09, "Hf": 0.01, "Al": 0.02, "Ga": 0.3}, "threshold_shift_V": -0.799, "largest_force_left_eV_per_angstrom": 0.392, "dopants": {"Al": {"effective_coordination_number": 3.79, "oxygen_bond_angstrom": 1.754, "share_of_its_oxygens_on_Si": 0.42, "share_of_its_oxygens_on_Hf": 0.58}, "Ga": {"effective_coordination_number": 3.7, "oxygen_bond_angstrom": 1.846, "share_of_its_oxygens_on_Si": 0.54, "share_of_its_oxygens_on_Hf": 0.38}}, "Si_O_Si_bridges": 41, "oxygens_on_one_Si": 14, "O_O_bonds": 0}, "structure_from_the_learned_potentials": {"cell_angstrom": [10.5, 10.5, 29.0], "elements": "O O O O O O Si O O O O Si O Si O O O O O O Si Si O O O Si O O Si Si O O Si O O O Si Si O O O Si O Si O Si O O O O O Si Si Si O O Si Si O Si O Si O Si O O O Si O O O Si O O O Hf O O O Hf Hf Hf O O O Hf Hf O O O O O O O O O O O Hf O O Hf O Hf O Hf O O Hf Hf O O Hf O O Hf Hf Hf O O O O O Hf Hf Hf O O O O O O Hf O O O Hf Hf O O Hf Hf O O Al O O O O Ga O Ga O O O Ga O Ga Al O Al O O Al", "tags": "10001101011011010100010001101011110100110100101110011000110110110010001012112222121121221212222111111221211221212112211222212111121221121112221211111111111111111111", "positions_angstrom": [[1.199, 8.454, 13.211], [0.661, 9.747, 8.444], [6.392, 0.08, 6.18], [7.056, 6.276, 8.069], [5.011, 4.508, 12.354], [6.61, 4.641, 10.092], [3.548, 4.322, 8.691], [4.182, 9.252, 12.685], [1.014, 5.761, 5.822], [2.2, 9.018, 10.728], [1.407, 7.275, 15.431], [2.032, 4.522, 6.12], [3.223, 6.977, 11.736], [6.408, 9.114, 10.186], [0.21, 8.219, 6.326], [8.4, 2.026, 9.649], [8.786, 9.761, 7.169], [3.578, 5.26, 9.978], [6.623, 9.384, 8.594], [3.448, 2.837, 9.339], [7.683, 5.137, 9.0], [3.617, 8.499, 11.366], [4.848, 4.446, 7.722], [6.923, 8.059, 6.244], [3.56, 4.6, 5.469], [10.472, 6.366, 9.841], [5.255, 7.744, 14.652], [0.083, 6.417, 8.233], [1.614, 10.14, 9.724], [8.781, 2.547, 8.194], [9.716, 9.654, 12.157], [2.389, 4.619, 12.582], [4.575, 9.132, 14.248], [0.654, 9.771, 15.531], [0.452, 0.403, 6.066], [8.961, 1.509, 11.96], [10.4, 6.648, 6.623], [6.131, 1.59, 6.747], [1.112, 5.496, 10.541], [9.375, 7.1, 12.897], [1.228, 3.154, 5.672], [1.62, 8.704, 14.795], [7.602, 1.926, 7.306], [0.953, 1.858, 6.633], [10.458, 7.751, 10.668], [5.069, 4.354, 6.115], [8.886, 5.767, 10.08], [4.828, 8.751, 10.313], [6.632, 2.536, 11.595], [2.431, 1.623, 7.242], [10.278, 2.245, 7.687], [7.48, 0.104, 18.526], [7.679, 1.459, 10.992], [3.51, 1.493, 8.434], [5.62, 2.829, 5.795], [5.017, 1.381, 7.9], [10.393, 8.199, 12.274], [6.336, 4.118, 11.628], [8.871, 6.285, 6.136], [2.607, 5.543, 11.28], [0.706, 0.694, 10.569], [7.275, 6.494, 6.478], [7.195, 7.878, 10.865], [10.323, 0.645, 11.935], [2.263, 4.556, 7.732], [8.531, 4.134, 8.062], [6.918, 0.041, 10.845], [10.399, 9.663, 6.999], [6.222, 5.468, 5.723], [3.064, 0.186, 9.243], [0.666, 1.102, 13.21], [7.186, 9.444, 7.059], [6.781, 2.774, 15.092], [4.032, 10.198, 23.519], [2.427, 6.192, 17.906], [9.326, 2.853, 19.32], [9.268, 2.551, 21.518], [7.528, 7.758, 23.474], [7.534, 10.2, 23.522], [5.78, 3.799, 23.102], [2.144, 2.746, 19.255], [7.531, 1.14, 21.997], [4.103, 4.884, 15.344], [8.726, 9.571, 18.759], [4.03, 2.505, 23.469], [5.552, 7.807, 19.301], [4.035, 6.385, 21.996], [9.281, 0.021, 21.708], [9.127, 3.664, 14.572], [4.029, 4.948, 23.527], [0.498, 3.851, 19.152], [2.274, 2.545, 21.516], [0.535, 4.945, 23.531], [9.276, 7.799, 21.516], [5.783, 0.022, 21.704], [0.435, 1.398, 19.908], [9.268, 6.38, 17.798], [7.509, 4.054, 19.66], [7.471, 5.336, 17.983], [7.538, 8.487, 15.977], [7.479, 6.861, 19.68], [5.784, 9.05, 23.094], [5.777, 2.548, 21.513], [0.69, 6.291, 16.913], [7.53, 4.95, 23.531], [5.63, 3.073, 19.497], [0.144, 2.019, 15.675], [0.525, 2.503, 23.472], [9.278, 3.8, 23.106], [4.092, 0.236, 18.184], [5.783, 5.269, 21.712], [4.26, 1.381, 19.782], [7.531, 6.388, 22.001], [5.852, 6.823, 17.56], [0.634, 9.193, 20.001], [2.285, 9.047, 23.094], [0.535, 6.382, 21.999], [0.362, 10.382, 18.426], [3.877, 3.934, 19.601], [2.29, 7.794, 21.509], [7.524, 2.506, 23.474], [4.038, 7.756, 23.467], [9.283, 5.273, 21.719], [2.159, 7.688, 19.397], [4.031, 1.136, 21.994], [9.511, 7.737, 19.366], [0.529, 6.522, 19.933], [7.415, 1.349, 19.622], [7.306, 0.629, 16.971], [0.54, 7.753, 23.466], [9.502, 1.375, 17.885], [2.283, 5.267, 21.709], [9.282, 9.051, 23.099], [6.076, 9.762, 18.77], [7.23, 5.656, 15.724], [0.533, 10.194, 23.525], [3.822, 4.774, 17.25], [8.575, 2.186, 16.142], [8.626, 3.72, 17.443], [2.279, 0.019, 21.705], [0.53, 1.135, 21.999], [2.281, 3.798, 23.102], [1.04, 4.747, 15.778], [5.784, 7.797, 21.509], [0.303, 3.551, 14.915], [5.663, 10.361, 14.69], [4.032, 6.703, 19.938], [7.475, 4.98, 12.553], [4.799, 1.386, 16.848], [3.778, 4.112, 13.697], [0.63, 8.235, 17.878], [7.474, 4.425, 14.427], [3.873, 2.334, 14.024], [3.724, 8.804, 18.621], [2.155, 0.724, 18.158], [8.086, 6.606, 11.749], [5.743, 4.144, 17.768], [5.146, 1.811, 15.118], [10.45, 0.578, 14.696], [8.676, 0.492, 14.835], [6.402, 7.217, 15.844], [2.694, 3.243, 17.43], [3.138, 9.298, 15.011], [7.31, 10.069, 15.472]]}, "structure_after_r2SCAN": {"cell_angstrom": [10.5, 10.5, 29.0], "elements": "O O O O O O Si O O O O Si O Si O O O O O O Si Si O O O Si O O Si Si O O Si O O O Si Si O O O Si O Si O Si O O O O O Si Si Si O O Si Si O Si O Si O Si O O O Si O O O Si O O O Hf O O O Hf Hf Hf O O O Hf Hf O O O O O O O O O O O Hf O O Hf O Hf O Hf O O Hf Hf O O Hf O O Hf Hf Hf O O O O O Hf Hf Hf O O O O O O Hf O O O Hf Hf O O Hf Hf O O Al O O O O Ga O Ga O O O Ga O Ga Al O Al O O Al", "tags": "10001101011011010100010001101011110100110100101110011000110110110010001012112222121121221212222111111221211221212112211222212111121221121112221211111111111111111111", "positions_angstrom": [[1.256, 8.294, 13.106], [0.661, 9.747, 8.444], [6.392, 0.08, 6.18], [7.056, 6.276, 8.069], [5.034, 4.308, 12.411], [6.563, 4.603, 10.022], [3.548, 4.322, 8.691], [3.978, 9.216, 12.646], [1.014, 5.761, 5.822], [2.181, 8.887, 10.598], [1.341, 6.907, 15.207], [2.032, 4.522, 6.12], [3.208, 6.892, 11.75], [6.399, 9.042, 10.176], [0.21, 8.219, 6.326], [8.422, 1.934, 9.608], [8.786, 9.761, 7.169], [3.568, 5.287, 9.943], [6.623, 9.384, 8.594], [3.448, 2.837, 9.339], [7.683, 5.137, 9.0], [3.568, 8.403, 11.318], [4.848, 4.446, 7.722], [6.923, 8.059, 6.244], [3.56, 4.6, 5.469], [10.433, 6.386, 9.834], [5.022, 7.436, 14.391], [0.083, 6.417, 8.233], [1.631, 10.106, 9.707], [8.781, 2.547, 8.194], [9.876, 9.71, 12.311], [2.4, 4.401, 12.403], [4.399, 8.886, 14.169], [0.49, 9.42, 15.394], [0.452, 0.403, 6.066], [8.942, 1.474, 11.888], [10.4, 6.648, 6.623], [6.131, 1.59, 6.747], [1.077, 5.54, 10.544], [9.328, 7.118, 12.869], [1.228, 3.154, 5.672], [1.543, 8.376, 14.73], [7.602, 1.926, 7.306], [0.953, 1.858, 6.633], [10.356, 7.8, 10.622], [5.069, 4.354, 6.115], [8.871, 5.752, 10.071], [4.821, 8.673, 10.315], [6.596, 2.458, 11.464], [2.431, 1.623, 7.242], [10.278, 2.245, 7.687], [7.185, -0.435, 18.205], [7.66, 1.384, 10.931], [3.51, 1.493, 8.434], [5.62, 2.829, 5.795], [5.017, 1.381, 7.9], [10.384, 8.163, 12.244], [6.307, 4.041, 11.551], [8.871, 6.285, 6.136], [2.585, 5.48, 11.253], [0.792, 0.676, 10.619], [7.275, 6.494, 6.478], [7.19, 7.803, 10.836], [10.346, 0.72, 11.927], [2.263, 4.556, 7.732], [8.531, 4.134, 8.062], [6.933, -0.052, 10.852], [10.399, 9.663, 6.999], [6.222, 5.468, 5.723], [3.064, 0.186, 9.243], [0.525, 1.337, 13.286], [7.186, 9.444, 7.059], [6.562, 2.391, 14.934], [3.706, 9.626, 23.174], [1.998, 5.665, 17.585], [9.03, 2.335, 19.06], [8.942, 1.979, 21.172], [7.202, 7.186, 23.128], [7.208, 9.628, 23.176], [5.453, 3.227, 22.756], [1.815, 2.175, 18.909], [7.205, 0.568, 21.651], [3.862, 4.58, 15.262], [8.415, 9.026, 18.429], [3.704, 1.933, 23.123], [5.226, 7.299, 19.003], [3.708, 5.813, 21.65], [8.955, -0.551, 21.362], [8.878, 3.082, 14.274], [3.702, 4.376, 23.182], [0.195, 3.313, 18.943], [1.948, 1.973, 21.171], [0.208, 4.373, 23.186], [8.95, 7.227, 21.17], [5.457, -0.55, 21.359], [0.16, 0.825, 19.572], [8.978, 5.887, 17.439], [7.184, 3.454, 19.365], [7.175, 4.855, 17.739], [7.375, 8.018, 15.547], [7.175, 6.3, 19.378], [5.458, 8.478, 22.748], [5.451, 1.976, 21.168], [0.362, 5.784, 16.466], [7.203, 4.378, 23.186], [5.359, 2.404, 19.04], [-0.113, 1.621, 15.63], [0.198, 1.931, 23.126], [8.952, 3.228, 22.76], [3.774, -0.297, 17.864], [5.457, 4.697, 21.366], [3.877, 0.72, 19.501], [7.205, 5.816, 21.656], [5.633, 6.449, 17.251], [0.327, 8.646, 19.646], [1.959, 8.475, 22.749], [0.209, 5.81, 21.654], [0.054, 9.849, 18.075], [3.579, 3.276, 19.219], [1.964, 7.222, 21.164], [7.198, 1.935, 23.129], [3.712, 7.184, 23.122], [8.956, 4.701, 21.374], [1.817, 7.145, 19.06], [3.705, 0.564, 21.648], [9.207, 7.2, 19.025], [0.203, 5.988, 19.606], [7.075, 0.772, 19.322], [7.059, 0.145, 16.675], [0.214, 7.181, 23.12], [9.165, 0.842, 17.65], [1.957, 4.695, 21.364], [8.956, 8.48, 22.754], [5.768, 9.227, 18.38], [6.987, 5.234, 15.474], [0.206, 9.622, 23.179], [3.473, 4.31, 17.147], [8.339, 1.759, 15.936], [8.367, 3.261, 17.209], [1.953, -0.553, 21.36], [0.204, 0.563, 21.653], [1.954, 3.227, 22.756], [0.598, 4.346, 15.174], [5.458, 7.226, 21.164], [0.117, 2.899, 14.464], [5.452, 10.078, 14.653], [3.717, 6.101, 19.537], [7.48, 4.864, 12.433], [4.727, 1.242, 16.998], [3.662, 3.824, 13.626], [0.298, 7.714, 17.527], [7.322, 3.993, 14.249], [3.706, 2.032, 13.983], [3.411, 8.294, 18.374], [1.862, 0.214, 17.763], [8.039, 6.53, 11.776], [5.447, 3.782, 17.54], [4.934, 1.534, 15.162], [10.263, 0.229, 14.58], [8.519, 0.059, 14.578], [6.168, 6.795, 15.559], [2.252, 2.839, 17.091], [3.024, 9.033, 15.058], [7.154, 9.639, 15.198]]}, "run_times": ["melt and quench of 2 cells with the learned potential PET-MAD, 64 runs (164 atoms): 2,013 to 5,082 s each on 4 vCPUs (AMD EPYC, Intel Xeon).", "r²SCAN relaxation, 128 runs (164 atoms): 107 to 628 s each on 16 vCPUs (AMD EPYC, Intel Xeon).", "HSE06 single point, 4 runs (164 atoms): 346 to 918 s each on 16 vCPUs (AMD EPYC, Intel Xeon)."]}